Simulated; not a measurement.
{"formula": "SrAu3Si2", "space_group": "C2/m", "property": "electric field gradients and quadrupole couplings", "method": {"name": "r²SCAN", "program": "dft", "known_error": "These runs use's own PAW data, which differ from the ground state's."}, "notes": ["The gradients are for atoms at rest. Vzz is the tensor's principal value of largest size. A coupling is the size of eQVzz/h, for the isotope's tabulated quadrupole moment Q (Stone, IAEA, INDC(NDS)-0833, 2021). A site's number counts its element's sites in the structure's order.", "Spin–orbit coupling is left out, which can move the gradients at and beside Au. In our tests it moved some heavy elements' by next to nothing, and Bi's in Bi₂Se₃ by over half."], "caution": "Some of these results are doubtful; see the notes after them.", "values": {"sites": {"Sr": {"Vzz_1e21_V_per_m2": -1.85, "asymmetry": 0.97, "isotope": "87Sr", "quadrupole_coupling_size_MHz": 13.7, "highest_NQR_line_MHz": 2.1}, "Au1": {"Vzz_1e21_V_per_m2": 11.4, "asymmetry": 0.26, "Vzz_axis": "at 76° to its shortest bond (to Si)", "isotope": "197Au", "quadrupole_coupling_size_MHz": 150, "highest_NQR_line_MHz": 76.0}, "Au2": {"Vzz_1e21_V_per_m2": -14.2, "asymmetry": 0.27, "Vzz_axis": "at 22° to its shortest bond (to Si)", "isotope": "197Au", "quadrupole_coupling_size_MHz": 188, "highest_NQR_line_MHz": 95.3}, "Au3": {"Vzz_1e21_V_per_m2": 24.1, "asymmetry": 0.45, "Vzz_axis": "at 87° to its shortest bond (to Si)", "isotope": "197Au", "quadrupole_coupling_size_MHz": 319, "highest_NQR_line_MHz": 165}, "Si1": {"Vzz_1e21_V_per_m2": -1.67, "asymmetry": 0.25}, "Si2": {"Vzz_1e21_V_per_m2": -0.74, "asymmetry": 0.72}}}, "structure": {"cell": {"a": 16.042, "b": 4.295, "c": 7.659, "beta": 113.45}, "sites": [["Sr", "4i", 0.1562, 0, 0.0733], ["Au", "4i", 0.0361, 0, 0.3453], ["Au", "4i", 0.3188, 0, 0.6036], ["Au", "4i", 0.3851, 0, 0.2782], ["Si", "4i", 0.1778, 0, 0.6506], ["Si", "4i", 0.4864, 0, 0.8358]], "relaxed_in": "r²SCAN", "starting_structure": "a calculated one from the Alexandria database"}, "ground_state": {"method": "r²SCAN", "program": "dft", "energy_above_hull_meV_per_atom": 78, "magnetic_order": "none"}, "notes_on_the_results": {"notes": ["By Löwdin's projections in the DFT code, Au1's d orbitals hold 9.62 electrons, and dxy + dx²−y² − (dxz + dyz)/2 − dz² is −0.09, with z along the axis of Vzz; Au2's d orbitals hold 9.62 electrons, and dxy + dx²−y² − (dxz + dyz)/2 − dz² is +0.08, with z along the axis of Vzz; Au3's d orbitals hold 9.60 electrons, and dxy + dx²−y² − (dxz + dyz)/2 − dz² is −0.10, with z along the axis of Vzz. These counts move charge from anions to cations, so they compare only between sites with like neighbours, and to about 0.03 electron. A positive imbalance makes Vzz more positive, but uneven p orbitals, which aren't counted, often outweigh it.", "The gradient at Au1, Au2 and Au3 is less sure than the known error says. Those of linear gold(I) were 11 to 38% too small, and those of square-planar gold(III) up to 1.9 mm/s off, most of all where the measured one is near zero.", "At Sr, Si1 and Si2, a coarser mesh of k-points may change the gradient by up to a quarter, or by 0.04 × 10²¹ V/m² where it is small.", "Where the asymmetry is near 1, Vzz's sign and axis say little."]}, "run_times": {"this_property": ["r²SCAN single point with electric field gradients (12 atoms, 972 k-points): 39 s on 16 vCPUs (Intel Xeon).", "r²SCAN single point with electric field gradients on a coarser k-mesh as a check (12 atoms, 384 k-points): 56 s on 4 vCPUs (Intel Xeon).", "r²SCAN single point (12 atoms, 384 k-points): 18 s on 16 vCPUs (Intel Xeon).", "Together these used 19 vCPU-minutes."]}}